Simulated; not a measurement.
{"formula": "La2Ga4Al3", "space_group": "Cmce", "property": "relaxed structure and formation energy", "method": {"name": "r²SCAN", "program": "dft", "known_error": "On alloys and other crystals with few anions or none in our tests, it missed measured formation enthalpies by 0.05 eV per atom and volumes by 1.5% on average. Its competing phases and elements may have used any of our builds. Put on one zero, their energies agreed within 0.13 meV per atom in nine of ten, but about one magnetic run in fifty ended in another state."}, "notes": ["A learned potential took the relaxation's first steps, and DFT finished it. No distortion of lower symmetry was looked for, except any that an order of spins or orbitals brings, so the crystal may be unstable against one.", "The hull is built from a list of measured and predicted phases of these elements, in the same method. Most of those were relaxed by a learned potential and then loosely by DFT, which in a few left the potential's cell as it was.", "The states at the Fermi level are averaged over about 0.1 eV.", "A label such as Ga1 counts that element's sites, in the structure's order.", "The formation energy is relative to double hcp La, α-Ga and fcc Al.", "Our list of phases has no other structure of this formula, so none was compared."], "structure": {"cell": {"a": 5.931, "b": 15.744, "c": 8.009}, "sites": [["La", "8f", 0, 0.1137, 0.4125], ["Ga", "8e", 0.25, 0.4464, 0.25], ["Ga", "8f", 0, 0.1825, 0.0338], ["Al", "4a", 0, 0, 0], ["Al", "8e", 0.25, 0.2826, 0.25]], "relaxed_in": "r²SCAN", "before_relaxation": {"source": "a calculated one from the Alexandria database", "space_group": "Cmce", "cell": {"a": 5.963, "b": 15.734, "c": 8.067}, "sites": [["La", "8f", 0, 0.1135, 0.4139], ["Ga", "8e", 0.25, 0.4464, 0.25], ["Ga", "8f", 0, 0.1817, 0.0327], ["Al", "4a", 0, 0, 0], ["Al", "8e", 0.25, 0.2812, 0.25]]}}, "values": {"formation_energy_eV_per_atom": -0.514, "energy_above_hull_meV_per_atom": 88, "cohesive_energy_eV_per_atom": 3.85, "band_gap_eV": 0.0, "states_at_fermi_level_per_eV_per_atom": 0.37, "unenhanced_sommerfeld_coefficient_mJ_per_K2_per_mol_of_atoms": 0.87, "density_g_per_cm3": 5.66, "volume_Å3_per_atom": 20.78, "magnetic_order": "none", "dimensions_of_bonding": 3, "is_polar": false, "nearest_neighbours_Å": {"Ga–Al": 2.58, "La–Ga": 3.19}, "neighbours": {"La": "8 Ga at 3.19 to 3.35 Å, 7 Al at 3.31 to 3.76 Å and 3 La (1 at 3.84 and 2 at 3.95 Å)", "Ga1": "3 Al (1 at 2.58 and 2 at 2.63 Å), 2 Ga at 2.97 Å and 4 La (2 at 3.22 and 2 at 3.29 Å)", "Ga2": "5 Al (4 at 2.77 and 1 at 2.89 Å) and 4 La (2 at 3.19, 1 at 3.22 and 1 at 3.35 Å)", "Al1": "6 Ga (4 at 2.63 and 2 at 2.89 Å) and 4 La at 3.53 Å", "Al2": "5 Ga (1 at 2.58 and 4 at 2.77 Å), 2 Al at 2.97 Å and 4 La (2 at 3.31 and 2 at 3.49 Å)"}, "lowest_mixture_of_other_formulas": [{"formula": "LaGa2Al2", "space_group": "I4/mmm", "share_of_atoms": 0.556, "formation_energy_eV_per_atom": -0.551, "structure_is_from": "the Materials Project"}, {"formula": "LaGa2Al", "space_group": "C2/m", "share_of_atoms": 0.444, "formation_energy_eV_per_atom": -0.667, "structure_is_by_analogy": true}], "energy_above_that_mixture_meV_per_atom": 88}, "notes_on_the_results": {"notes": ["No lower state came from starting with parallel or opposed spins."]}, "run_times": {"relaxation_and_ground_state": ["The learned potential PET-MAD, first guess at the structure, which DFT may not use (18 atoms): 13 s on 4 vCPUs (AMD EPYC).", "r²SCAN single point, 2 runs (18 atoms): 12 s (96 k-points, light settings) and 14 s (24 k-points, spin-polarised) on 4 vCPUs (Intel Xeon).", "r²SCAN single point, 8 runs: from 9 s to 23 s (both of those: 18 atoms, 96 k-points, spin-polarised, light settings) on 16 vCPUs, summing to 1.7 min.", "r²SCAN relaxation (18 atoms, 120 k-points, 5 steps): 28 s on 16 vCPUs (Intel Xeon).", "r²SCAN single point with band energies (18 atoms, 120 k-points, bands at 142 k-points): 23 s on 16 vCPUs (AMD EPYC).", "Together these used 44 vCPU-minutes."]}}